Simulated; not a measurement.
{"material": "amorphous SiO₂/largely crystalline HfO₂ with an oxide layer of 50% Na and 50% Tc, at 10.9×10¹⁴ cations/cm²", "family": "thinner and thicker dipole layers between amorphous silica and largely crystalline hafnia", "design": {"dopant": "Na", "codopant": "Tc", "share": 50, "cations": 12}, "added_cations_1e14_per_cm2": {"Na": 5.44, "Tc": 5.44}, "method": "Learned potentials made this structure. NEP89 quenched the two films, and PET-MAD relaxed them, and then, with every mass set to 25 u, melted the middle of the stack at 5000 K, held it at 3200 K for 4.5 ps, cooled it to 1400 K in 9 ps and then to 100 K, and relaxed it. r²SCAN at 500 eV (PAW, Γ point, dipole correction) then relaxed it for up to 12 steps, towards 0.12 eV/Å. Atoms tagged 0 stayed where the potentials put them, and those tagged 2 moved as one body. The undoped stacks' and crystalline oxides' values were calculated beforehand in the DFT code, with the same PAW files. A threshold shift is the vacuum step of a blank, which is the same stack with a layer of HfO₂, less this stack's. In trials with Tc alone, at eight cations a cell, no chain of bonds joined the silica to the hafnia in 8 of 11 cells. The shift of such a cell is that of two separate faces with the oxide between them, and not of a bonded gate stack. The blank's layer has as many cations as this one. What HSE06 adds to the blank is taken from a blank with eight. No cell was tested for whether bonds still join the silica to the hafnia.", "check_against_measurements": "At this dose the method failed its check. With La, Al and Y, mean shifts from the blank were 0.37 V off, where predicting no shift gives 0.29, though the three came out in the measured order. From the stack with no layer, which wasn't the check's zero, they were 0.20 V off. The measured values were interpolated or scaled from other doses, and the other elements and quantities are unchecked at this one. No measured shift was compared for Na. No measured shift was compared for Tc.", "limits": "There is no silicon channel, gate metal or fixed charge, and the layer was put at the interface by hand. The potentials have no explicit long-range electrostatics. PET-MAD's energies favour large dipoles more than r²SCAN's do, so it probably exaggerates differences between layers. The slab's free faces can set its gap. The melt's height is fixed by an assumed volume for each oxide, which the added thickness mostly repeats.", "note": "This is one small glass. Its step scatters from glass to glass by 0.6 to 1.2 V, depending on the layer, so only the mean of many is a prediction. A state's shares are as the DFT code divides it among the atoms, and another division would give other shares.", "zero_of_the_shifts": "The blank only adds HfO₂ to HfO₂, which should shift nothing, yet its vacuum step lies 0.41 ± 0.05 V from that of the stack with no layer, for an unknown cause. So the zero of these shifts is unsure by about that much, and those from the blank were mostly more negative than the measured ones.", "r2SCAN": {"vacuum_step_hafnia_less_silica_eV": 1.101, "slab_gap_eV": 0.223, "highest_filled_state_shares": {"Si": 0.0, "O": 0.95, "Hf": 0.05, "Na": 0.0, "Tc": 0.0}, "lowest_empty_state_shares": {"Si": 0.0, "O": 0.52, "Hf": 0.01, "Na": 0.0, "Tc": 0.47}, "threshold_shift_V": -2.364, "largest_force_left_eV_per_angstrom": 0.113, "dopants": {"Na": {"effective_coordination_number": 3.98, "oxygen_bond_angstrom": 2.344, "share_of_its_oxygens_on_Si": 0.33, "share_of_its_oxygens_on_Hf": 0.17}, "Tc": {"effective_coordination_number": 3.9, "oxygen_bond_angstrom": 1.716, "share_of_its_oxygens_on_Si": 0.0, "share_of_its_oxygens_on_Hf": 0.22}}, "Si_O_Si_bridges": 48, "oxygens_on_one_Si": 1, "O_O_bonds": 0}, "structure_from_the_learned_potentials": {"cell_angstrom": [10.5, 10.5, 32.0], "elements": "Si Si O O Si O Si O Si Si O O O O O O Si O O Si O O Si O O O O O Si O O O O Si O O Si Si O O Si O Si Si O O Si Si O O O O O O Si O O O O O O O Si O O Si O Si Si O O Si O O O Hf Hf O Hf Hf O Hf Hf O O O O O O Hf O O O O O O O O O Hf Hf O O O Hf Hf O O O Hf O O O O Hf O Hf O O Hf Hf O Hf Hf Hf Hf O O O O O Hf O Hf O O O O O Hf O O O Hf Na Tc Tc O O O O Tc O O Na Tc O O Na Tc Tc O Na O O O O Na O O O O Na O O O O O O O", "tags": "101011110001111000100001101100000001100111100011101010011100011000010001112212221112122122111221222121121112122221211122121121211122221121211122111111111111111111111111111111111111", "positions_angstrom": [[0.897, 4.012, 11.71], [3.743, 7.962, 6.066], [9.875, 7.589, 12.803], [6.683, 7.696, 7.961], [9.324, 6.427, 11.931], [1.207, 7.801, 9.435], [6.338, 9.648, 11.92], [2.72, 5.634, 9.128], [7.82, 4.75, 7.119], [2.595, 2.684, 7.396], [5.491, 1.182, 6.232], [1.13, 0.936, 10.586], [1.048, 9.799, 19.004], [5.333, 0.228, 12.658], [6.061, 9.825, 10.305], [7.615, 5.301, 8.638], [2.109, 6.927, 8.376], [10.08, 1.79, 8.232], [6.096, 6.722, 10.346], [6.416, 6.373, 8.846], [4.412, 10.348, 8.195], [3.906, 3.559, 7.715], [4.159, 0.345, 6.658], [7.903, 9.998, 12.212], [6.1, 8.108, 12.459], [9.396, 4.462, 6.956], [4.35, 2.835, 12.517], [4.281, 1.184, 10.489], [6.806, 7.455, 6.349], [1.114, 6.364, 7.244], [6.284, 1.548, 8.729], [2.072, 2.208, 8.832], [2.573, 7.153, 5.214], [4.028, 4.717, 8.836], [5.128, 5.672, 8.183], [0.394, 3.508, 10.222], [10.056, 8.063, 9.502], [6.64, 1.864, 7.164], [7.368, 5.939, 6.094], [2.439, 4.602, 11.851], [1.168, 1.14, 12.193], [10.234, 5.051, 12.114], [9.242, 0.05, 11.421], [9.496, 8.738, 6.421], [3.752, 9.564, 5.766], [1.523, 3.654, 6.722], [4.17, 1.248, 12.11], [0.598, 2.033, 9.502], [4.506, 4.129, 10.256], [0.493, 5.216, 5.026], [7.733, 5.956, 12.208], [6.892, 3.44, 6.886], [0.878, 2.67, 12.644], [9.544, 8.254, 7.982], [1.056, 6.641, 5.652], [9.396, 6.804, 10.293], [9.784, 9.382, 10.385], [9.077, 1.461, 10.748], [3.296, 7.754, 7.63], [2.926, 1.389, 6.505], [8.011, 1.134, 6.766], [10.472, 0.1, 12.64], [4.061, 4.293, 11.815], [10.473, 7.84, 5.469], [5.292, 7.533, 5.734], [9.605, 1.288, 6.738], [10.063, 10.273, 6.356], [5.272, 0.459, 9.433], [0.107, 3.94, 6.018], [7.954, 8.522, 5.879], [10.096, 2.412, 5.63], [6.232, 6.558, 11.942], [3.189, 2.267, 23.091], [8.444, 5.73, 23.071], [1.847, 4.016, 25.157], [8.567, 0.515, 26.539], [6.916, 2.262, 21.647], [4.566, 7.521, 24.963], [3.32, 0.517, 26.548], [5.981, 2.267, 25.438], [5.542, 7.341, 21.261], [1.671, 9.294, 21.656], [1.733, 2.27, 21.648], [9.818, 4.019, 24.952], [0.465, 2.284, 23.299], [9.817, 0.518, 24.956], [4.616, 2.271, 26.915], [5.64, 0.56, 21.371], [4.566, 0.521, 24.96], [0.734, 5.767, 25.438], [2.849, 0.506, 21.3], [0.344, 7.564, 21.326], [8.409, 2.267, 23.075], [9.815, 7.518, 24.953], [1.846, 7.519, 25.158], [0.115, 7.694, 17.772], [9.864, 2.27, 26.913], [7.424, 9.268, 26.962], [7.424, 5.763, 26.967], [6.946, 9.316, 21.598], [5.981, 9.267, 25.44], [0.387, 4.007, 21.337], [5.669, 3.99, 21.371], [2.174, 2.268, 26.974], [9.507, 7.528, 22.808], [9.524, 0.532, 22.82], [3.176, 5.788, 23.089], [2.175, 9.268, 26.973], [0.465, 9.283, 23.296], [3.319, 7.518, 26.55], [7.096, 0.517, 25.147], [4.566, 4.025, 24.963], [1.846, 0.518, 25.16], [2.861, 4.042, 21.328], [0.734, 2.267, 25.442], [5.707, 2.273, 23.312], [6.961, 5.705, 21.65], [5.716, 5.762, 23.304], [9.866, 9.264, 26.913], [8.57, 7.514, 26.539], [9.549, 4.005, 22.832], [7.423, 2.265, 26.962], [4.272, 0.515, 22.818], [4.265, 7.511, 22.808], [0.733, 9.267, 25.441], [1.707, 5.792, 21.635], [7.096, 4.017, 25.148], [9.534, 5.151, 18.346], [1.53, 8.698, 14.928], [3.16, 9.271, 23.094], [7.093, 7.515, 25.155], [3.319, 4.017, 26.549], [9.865, 5.765, 26.91], [8.569, 4.015, 26.538], [0.469, 5.772, 23.277], [5.711, 9.22, 23.233], [4.616, 5.768, 26.924], [8.43, 9.301, 23.065], [2.173, 5.768, 26.969], [4.289, 4.029, 22.827], [2.811, 7.56, 21.309], [1.547, 1.492, 16.746], [4.618, 9.27, 26.919], [5.979, 5.765, 25.446], [1.266, 8.464, 11.921], [0.46, 6.028, 18.057], [7.747, 1.726, 17.879], [8.105, 0.525, 21.255], [8.774, 9.015, 19.098], [6.172, 7.522, 17.307], [2.693, 0.738, 12.637], [2.593, 1.9, 18.009], [8.016, 7.523, 21.375], [3.651, 0.604, 18.309], [3.636, 5.418, 17.09], [5.82, 7.337, 18.968], [1.528, 5.797, 19.392], [3.513, 6.753, 15.315], [9.778, 9.084, 14.372], [10.011, 9.762, 18.234], [3.14, 8.255, 14.579], [3.546, 3.238, 17.532], [5.103, 9.757, 17.228], [5.047, 5.492, 12.408], [0.375, 0.556, 21.36], [9.363, 1.107, 18.437], [3.271, 8.127, 12.872], [9.778, 3.257, 19.606], [1.248, 5.371, 16.702], [9.811, 9.789, 16.537], [6.134, 9.003, 19.48], [6.892, 2.212, 19.288], [8.383, 3.517, 10.387], [8.026, 3.092, 16.94], [8.168, 3.967, 21.226], [6.881, 0.575, 16.979], [4.206, 9.443, 15.199], [6.807, 5.98, 19.442], [4.177, 6.891, 18.891], [1.614, 2.326, 19.404]]}, "structure_after_r2SCAN": {"cell_angstrom": [10.5, 10.5, 32.0], "elements": "Si Si O O Si O Si O Si Si O O O O O O Si O O Si O O Si O O O O O Si O O O O Si O O Si Si O O Si O Si Si O O Si Si O O O O O O Si O O O O O O O Si O O Si O Si Si O O Si O O O Hf Hf O Hf Hf O Hf Hf O O O O O O Hf O O O O O O O O O Hf Hf O O O Hf Hf O O O Hf O O O O Hf O Hf O O Hf Hf O Hf Hf Hf Hf O O O O O Hf O Hf O O O O O Hf O O O Hf Na Tc Tc O O O O Tc O O Na Tc O O Na Tc Tc O Na O O O O Na O O O O Na O O O O O O O", "tags": "101011110001111000100001101100000001100111100011101010011100011000010001112212221112122122111221222121121112122221211122121121211122221121211122111111111111111111111111111111111111", "positions_angstrom": [[1.007, 4.057, 11.722], [3.743, 7.962, 6.066], [9.96, 7.671, 12.769], [6.683, 7.696, 7.961], [9.412, 6.478, 11.937], [1.234, 7.817, 9.426], [6.451, 9.728, 11.872], [2.72, 5.633, 9.125], [7.82, 4.75, 7.119], [2.595, 2.684, 7.396], [5.491, 1.182, 6.232], [1.358, 0.96, 10.64], [0.629, 10.196, 18.735], [5.47, 0.3, 12.644], [6.079, 9.835, 10.276], [7.615, 5.301, 8.638], [2.109, 6.927, 8.376], [10.08, 1.79, 8.232], [6.16, 6.75, 10.348], [6.416, 6.373, 8.846], [4.412, 10.348, 8.195], [3.906, 3.559, 7.715], [4.159, 0.345, 6.658], [8.0, 10.213, 12.051], [6.288, 8.189, 12.43], [9.396, 4.462, 6.956], [4.477, 2.893, 12.518], [4.319, 1.208, 10.512], [6.806, 7.455, 6.349], [1.114, 6.364, 7.244], [6.284, 1.548, 8.729], [2.072, 2.208, 8.832], [2.573, 7.153, 5.214], [4.028, 4.717, 8.836], [5.128, 5.672, 8.183], [0.517, 3.544, 10.242], [10.095, 8.078, 9.49], [6.64, 1.864, 7.164], [7.368, 5.939, 6.094], [2.541, 4.657, 11.888], [1.32, 1.191, 12.235], [10.335, 5.11, 12.102], [9.433, 0.107, 11.379], [9.496, 8.738, 6.421], [3.752, 9.564, 5.766], [1.523, 3.654, 6.722], [4.281, 1.304, 12.136], [0.575, 1.99, 9.586], [4.55, 4.168, 10.256], [0.493, 5.216, 5.026], [7.831, 5.999, 12.207], [6.892, 3.44, 6.886], [0.982, 2.719, 12.664], [9.544, 8.254, 7.982], [1.056, 6.641, 5.652], [9.433, 6.832, 10.29], [9.895, 9.421, 10.351], [9.46, 1.521, 10.612], [3.296, 7.754, 7.63], [2.926, 1.389, 6.505], [8.011, 1.134, 6.766], [10.584, 0.156, 12.636], [4.16, 4.35, 11.827], [10.473, 7.84, 5.469], [5.292, 7.533, 5.734], [9.605, 1.288, 6.738], [10.063, 10.273, 6.356], [5.267, 0.469, 9.431], [0.107, 3.94, 6.018], [7.954, 8.522, 5.879], [10.096, 2.412, 5.63], [6.338, 6.617, 11.942], [2.59, 2.498, 22.906], [7.861, 5.952, 22.885], [1.252, 4.245, 24.981], [7.971, 0.744, 26.363], [6.345, 2.49, 21.528], [3.97, 7.75, 24.788], [2.725, 0.746, 26.373], [5.386, 2.496, 25.262], [5.019, 7.646, 21.0], [1.128, 9.506, 21.52], [1.159, 2.502, 21.463], [9.222, 4.248, 24.777], [-0.12, 2.503, 23.085], [9.221, 0.747, 24.781], [4.021, 2.5, 26.739], [5.078, 0.785, 21.222], [3.97, 0.75, 24.785], [0.138, 5.996, 25.263], [2.281, 0.735, 21.12], [-0.19, 7.781, 21.147], [7.829, 2.504, 22.922], [9.22, 7.747, 24.778], [1.251, 7.748, 24.983], [-0.134, 8.078, 17.56], [9.269, 2.499, 26.737], [6.829, 9.497, 26.787], [6.828, 5.992, 26.792], [6.393, 9.556, 21.463], [5.386, 9.496, 25.265], [-0.176, 4.265, 21.142], [5.103, 4.208, 21.217], [1.578, 2.496, 26.798], [8.948, 7.747, 22.629], [8.964, 0.76, 22.636], [2.594, 6.028, 22.907], [1.579, 9.497, 26.797], [-0.12, 9.513, 23.112], [2.723, 7.746, 26.374], [6.5, 0.746, 24.971], [3.971, 4.254, 24.787], [1.25, 0.746, 24.984], [2.301, 4.266, 21.134], [0.138, 2.496, 25.266], [5.105, 2.499, 23.142], [6.388, 5.93, 21.48], [5.121, 6.033, 23.092], [9.27, 9.492, 26.737], [7.974, 7.743, 26.364], [8.982, 4.235, 22.656], [6.827, 2.494, 26.786], [3.689, 0.748, 22.658], [3.72, 7.748, 22.614], [0.137, 9.496, 25.266], [1.151, 6.026, 21.474], [6.501, 4.246, 24.972], [9.306, 5.479, 17.697], [1.682, 8.584, 14.851], [2.584, 9.491, 22.935], [6.497, 7.744, 24.979], [2.723, 4.246, 26.374], [9.269, 5.994, 26.734], [7.974, 4.244, 26.362], [-0.116, 5.999, 23.09], [5.122, 9.433, 23.06], [4.02, 5.997, 26.749], [7.863, 9.525, 22.889], [1.577, 5.997, 26.794], [3.702, 4.257, 22.657], [2.288, 7.79, 21.106], [0.891, 1.664, 16.548], [4.022, 9.499, 26.743], [5.383, 5.994, 25.27], [1.375, 8.521, 11.893], [0.234, 6.403, 17.715], [7.106, 1.98, 17.766], [7.548, 0.77, 21.075], [8.515, 9.215, 19.004], [6.298, 7.8, 17.297], [2.83, 0.808, 12.736], [1.954, 2.198, 17.76], [7.484, 7.743, 21.163], [3.129, 1.014, 18.082], [3.461, 5.678, 17.096], [5.539, 7.666, 18.817], [1.1, 6.053, 19.161], [3.797, 6.746, 15.099], [9.952, 9.035, 14.495], [9.554, 10.159, 18.109], [3.316, 8.258, 14.463], [2.775, 3.584, 17.198], [4.543, 9.987, 17.366], [5.152, 5.552, 12.404], [-0.198, 0.748, 21.137], [8.757, 1.419, 18.32], [3.438, 8.232, 12.743], [9.138, 3.918, 19.354], [1.211, 5.96, 16.398], [9.284, 10.06, 16.427], [5.866, 9.348, 19.326], [6.174, 2.358, 19.129], [8.643, 3.735, 10.33], [7.343, 3.395, 16.901], [7.601, 4.191, 21.027], [6.303, 0.861, 16.788], [4.296, 9.48, 15.14], [6.139, 6.088, 19.295], [3.886, 7.57, 18.353], [1.015, 2.603, 19.174]]}, "run_times": ["melt and quench of 2 cells with the learned potential PET-MAD, 64 runs (180 atoms): 3,535 to 6,091 s each on 4 vCPUs (AMD EPYC).", "r²SCAN relaxation, 128 runs (180 atoms): 208 to 1,401 s each on 16 vCPUs (AMD EPYC, Intel Xeon).", "HSE06 single point (180 atoms): 2,008 s on 16 vCPUs (AMD EPYC)."]}